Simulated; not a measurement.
{"formula": "YScRuPd", "space_group": "F-43m", "property": "Mössbauer parameters", "of": {"nucleus": "99Ru"}, "method": {"name": "r²SCAN", "program": "dft", "known_error": "In our tests its isomer shifts missed 11 measured ones by 0.06 mm/s on average, of a range of 1.9."}, "notes": ["The parameters are for atoms at rest. Velocities are for the γ ray of 89.4 keV.", "The isomer shift is against Ru metal, from the density at the nucleus by a straight line that is fitted to the measured shifts of 11 sites. Four of those are complex ions, which we calculated in salts of our own choice."], "structure": {"cell": {"a": 6.681}, "sites": [["Y", "4a", 0, 0, 0], ["Sc", "4b", 0.5, 0.5, 0.5], ["Ru", "4c", 0.25, 0.25, 0.25], ["Pd", "4d", 0.75, 0.75, 0.75]], "relaxed_in": "r²SCAN", "starting_structure": "a calculated one from the Alexandria database"}, "values": {"sites": {"Ru": {"isomer_shift_mm_per_s": -0.05, "quadrupole_coupling_mm_per_s": 0}}}, "ground_state": {"method": "r²SCAN", "program": "dft", "energy_above_hull_meV_per_atom": 83, "magnetic_order": "none"}, "notes_on_the_results": {"notes": ["By Löwdin's projections, Ru's d orbitals hold 7.65 electrons. These counts move charge from anions to cations, so they compare only between sites with like neighbours, and to about 0.03 electron."]}, "run_times": {"this_property": ["r²SCAN single point with electric field gradients, 2 runs (4 atoms): 30 s (17×17×17 k-mesh) and 65 s (24×24×24 k-mesh) on 4 vCPUs (Intel Xeon).", "r²SCAN single point (4 atoms, 14×14×14 k-mesh): 27 s on 4 vCPUs (Intel Xeon).", "Together these used 8.1 vCPU-minutes."]}}